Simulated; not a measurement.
{"formula": "BaAgBiS3", "space_group": "P2_1/m", "property": "large polarons", "method": {"name": "r²SCAN+rVV10, by Fröhlich's model and Feynman's solution of it, from the band masses, the Born charges and the vibrations at Γ, with the response to a field in r²SCAN", "program": "dft", "known_error": "In our tests on six simple semiconductors and halides, the electrons' coupling lay within 20% of the value that follows from measurements in five (listed by Devreese, arXiv:cond-mat/0004497) and was half of it in CuCl (whose measured phonon we took from memory), and holes, edges of d or f bands and compounds of Pb, Bi or Po weren't tested."}, "notes": ["Spin–orbit coupling is left out. Where an edge is made of the levels of Bi, other than s levels, it can change that carrier's mass severalfold, and the other values change with the mass.", "Masses are in electron masses, at the polar phonons' energy from each band edge, and α is the Fröhlich coupling. The model leaves out short-range forces, which can trap a carrier whatever its α.", "Here k is in the reciprocal vectors of the cell that is given.", "The remaining notes are on the crystal's structure and ground state.", "r²SCAN+rVV10 puts Cu's and Ag's filled d levels too high, so such a compound's gap is typically 0.6 to 1.1 eV too narrow, and can close.", "With spin–orbit coupling a gap in r²SCAN+rVV10 is usually too narrow, so it needn't be nearer the real one than the gap without."], "caution": "Some of these results are doubtful; see the notes after them.", "values": {"electron_frohlich_coupling": 1.84, "electron_polaron_binding_meV": 51, "electron_polaron_mass_m_e": 0.68, "hole_frohlich_coupling": 3.97, "hole_polaron_binding_meV": 115, "hole_polaron_mass_m_e": null, "mean_longitudinal_polar_phonon_meV": 27}, "structure": {"cell": {"a": 8.448, "b": 4.158, "c": 9.164, "beta": 105.39}, "sites": [["Ag", "2e", 0.0899, 0.25, 0.0905], ["Ba", "2e", 0.2024, 0.25, 0.7476], ["Bi", "2e", 0.6761, 0.25, 0.6563], ["S", "2e", 0.103, 0.25, 0.3761], ["S", "2e", 0.554, 0.25, 0.3436], ["S", "2e", 0.7582, 0.25, 0.9818]], "relaxed_in": "r²SCAN+rVV10", "starting_structure": "a calculated one from the Alexandria database"}, "ground_state": {"method": "r²SCAN+rVV10", "program": "dft", "energy_above_hull_meV_per_atom": 22, "magnetic_order": "none"}, "notes_on_the_results": {"notes": ["ε∞ is 7.38 and ε₀ is 38.3, and 1/ε∞ − 1/ε₀, as a mean over directions, is 0.106. The longitudinal polar modes that screen most lie between 18 and 33 meV.", "Electrons, at the zone-boundary point k = (0.5, 0, −0.5): the conductivity mass is 0.40, and α uses ⟨√m⟩² = 0.60. Summed over the polar modes, α is 1.84, and with a mean phonon of 27 meV the length √(ħ/2mω) is 15.3 Å. The polaron is bound by 51.3 meV, and its mass is 0.68. With the band's anisotropy, the coupling adds to the polaron's mass, to first order, as α = 2.71 would in a round band. By direction and band, the masses run from about 0.18 to 8.1 or more, so one mass stands for them only roughly.", "Holes, at the zone-boundary point k = (0, 0, 0.5): the conductivity mass is 1.5, and α uses ⟨√m⟩² = 2.8. Summed over the polar modes, α is 3.97, and with a mean phonon of 27 meV the length √(ħ/2mω) is 7.0 Å. The polaron is bound by 115 meV, and its mass is 8.0. With the band's anisotropy, the coupling adds to the polaron's mass, to first order, as α = 6.72 would in a round band. By direction and band, the masses run from about 0.59 to 58 or more, so one mass stands for them only roughly. The polaron's mass counts as no value, since at so strong a coupling it rises steeply with any error in α, and the carrier may trap itself. The conductivity mass and the polaron's mass are unsure, since they depend on how the band is interpolated and averaged between the calculated directions. At the zone-boundary point k = (0.5, 0, −0.5) the valence bands are within 0.05 eV of this edge, which a parabola with that conductivity mass wouldn't be, so the holes' values are rough.", "Each band within 0.12 eV of an edge is calculated out to 0.4 Å⁻¹ from it, and interpolated smoothly between the calculated directions. The conductivity mass is from the carriers' mean squared speed in those bands, by Boltzmann's weights. Their kT is set to two fifths of the phonons' energy, so that a parabolic band's current would be carried at that energy.", "For the coupling and the range of masses, a band is taken as a parabola in each direction, which understates α and the polaron's mass where it flattens further out. Where it doesn't reach the phonons' energy, the parabola is fitted where it comes nearest to that, and is rough. In the coupling, a split-off band counts by its Boltzmann factor at 300 K, or is left out if it's over 0.04 eV away and flat in some direction. A polaron's mass is the conductivity mass times the factor that Feynman's whole solution gives for the ellipsoid that best fits its band.", "With so narrow a calculated gap, ε∞ and a light band's mass can be far off, and the polarons' values with them."]}, "run_times": {"this_property": ["r²SCAN+rVV10 finite-difference Γ-point phonons with their ground state (12 atoms, 72 k-points): 2.9 min on 16 vCPUs (Intel Xeon).", "r²SCAN DFPT permittivity and Born charges with their ground state (12 atoms, 72 k-points, further k-points of its own for the field's response): 42 s on 16 vCPUs (AMD EPYC).", "r²SCAN+rVV10 single point with band energies, 2 runs (12 atoms, 36 k-points, bands at 105 k-points): 9 to 23 s each on 16 vCPUs.", "r²SCAN+rVV10 single point with band energies, 5 runs (12 atoms, 36 k-points): from 14 s to 20 s (both of those: bands at 10 k-points) on 4 vCPUs (Intel Xeon), summing to 79 s.", "r²SCAN+rVV10 single point with band energies (12 atoms, 36 k-points, bands at 169 k-points): 32 s on 4 vCPUs (Intel Xeon).", "Together these used 73 vCPU-minutes."]}}